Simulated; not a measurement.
{"formula": "VW2", "space_group": "I4/mmm", "property": "plasma frequency and Fermi velocity", "method": {"name": "r²SCAN", "program": "The DFT code and BoltzTraP2 26.3.1", "known_error": "In our tests on 28 metals, its plasma frequencies missed the measured ones by 13% in the median and were mostly too high, most of all in the magnets Fe and FeSn, at 1.7 and 2.6 times the measured."}, "notes": ["BoltzTraP2 interpolated the bands from 387 irreducible k-points. The sums over the Fermi surface are at 300 K, without spin–orbit coupling. The plasma frequency is Drude's, unscreened. All electrons are taken to have one mean free path λ, which isn't calculated. Correlations that make electrons heavier are left out."], "structure": {"cell": {"a": 3.106, "c": 9.283}, "sites": [["V", "2a", 0, 0, 0], ["W", "4e", 0, 0, 0.3352]], "relaxed_in": "r²SCAN", "starting_structure": "a calculated one from the Open Quantum Materials Database"}, "values": {"plasma_frequency_eV": 6.72, "rms_fermi_velocity_1e5_m_per_s": 7.59, "resistivity_times_mean_free_path_1e-16_ohm_m2": 9.04, "lowest_plasma_frequency_eV": 6.52, "highest_plasma_frequency_eV": 6.82, "resistivity_times_mean_free_path_along_best_axis_1e-16_ohm_m2": 8.69, "resistivity_times_mean_free_path_along_worst_axis_1e-16_ohm_m2": 9.82}, "ground_state": {"method": "r²SCAN", "program": "dft", "energy_above_hull_meV_per_atom": 0, "magnetic_order": "none"}, "notes_on_the_results": {"notes": ["The plasma frequency is 6.82 eV in the ab plane and 6.52 along c, with a root mean square of 6.72.", "The resistivity times λ is 8.69 × 10⁻¹⁶ Ω m² in the ab plane and 9.82 along c, with a harmonic mean of 9.04."]}, "run_times": {"this_property": ["r²SCAN single point with band energies, 3 runs (3 atoms, 972 k-points): from 6 s (bands at 320 k-points) to 9 s (bands at 387 k-points) on 4 vCPUs (AMD EPYC), summing to 22 s.", "BoltzTraP2, band interpolation and Boltzmann transport, 2 runs (3 atoms, 5 bands): 13 s (161 irreducible k-points) and 14 s (387 irreducible k-points) on 4 vCPUs (AMD EPYC).", "Together these used 3.3 vCPU-minutes."]}}